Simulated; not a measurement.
{"formula": "TlThTe2Br", "space_group": "P2_1/m", "property": "spin–orbit splittings at the band edges", "method": {"name": "r²SCAN with spin–orbit coupling", "program": "dft", "known_error": "In our tests on 11 semiconductors with no atom heavier than tellurium, r²SCAN's split-off energies were typically 5% under the measured ones (in Carrier and Wei, arXiv:cond-mat/0403409), while its gaps are usually too narrow, and its spin splittings have had only one test against measurement (Sakano et al., arXiv:1205.3005)."}, "notes": ["The bands, and so the gap, were made self-consistent with spin–orbit coupling, with no atom moved.", "The crystal has an inversion, which with time reversal keeps every level twofold, so no band's spins are split.", "Coordinates of k are in the reciprocal axes of the conventional cell.", "The remaining notes are on the crystal's structure and ground state.", "Without spin–orbit coupling, the gap in r²SCAN+rVV10 of a halide of Tl or Pb is typically about 10% too narrow."], "values": {"r²SCAN_gap_without_the_coupling_eV": 1.74, "r²SCAN_gap_with_the_coupling_eV": 1.65, "valence_top_at": "near k = (0.46, 0, −0.13)", "conduction_bottom_at": "Γ", "valence_spin_splitting_meV": 0, "valence_spin_splitting_coefficient_α_eV_Å": 0, "conduction_spin_splitting_meV": 0, "conduction_spin_splitting_coefficient_α_eV_Å": 0}, "structure": {"cell": {"a": 9.474, "b": 4.501, "c": 9.451, "beta": 105.6}, "sites": [["Tl", "2e", 0.1866, 0.25, 0.2399], ["Th", "2e", 0.6854, 0.25, 0.1725], ["Te", "2e", 0.1055, 0.25, 0.8675], ["Te", "2e", 0.5497, 0.25, 0.8228], ["Br", "2e", 0.786, 0.25, 0.4778]], "relaxed_in": "r²SCAN+rVV10", "starting_structure": "a calculated one from the Alexandria database"}, "ground_state": {"method": "r²SCAN+rVV10", "program": "dft", "energy_above_hull_meV_per_atom": 45, "magnetic_order": "none"}, "notes_on_the_results": {"notes": ["Without the coupling, neither edge is a threefold level that lies clear of the other bands, so no split-off energy is given."]}, "run_times": {"this_property": ["r²SCAN single point, 2 runs (10 atoms): 7 s (30 k-points) and 12 s (100 k-points) on 4 vCPUs (AMD EPYC).", "r²SCAN single point with band energies (10 atoms, 30 k-points, bands at 68 k-points): 6 s on 16 vCPUs (AMD EPYC).", "r²SCAN single point with band energies (10 atoms, 30 k-points, bands at 39 k-points): 13 s on 4 vCPUs (AMD EPYC).", "r²SCAN+SOC single point with band energies (10 atoms, 30 k-points, with a search for the band edges over many further k-points): 17 s on 16 vCPUs (Intel Xeon).", "Together these used 8.3 vCPU-minutes."]}}